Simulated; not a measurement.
{"formula": "SrPd2Au", "space_group": "R-3m", "property": "orbital make-up of the electronic states", "method": {"name": "r²SCAN, with Löwdin's projections of the states", "program": "our DFT code", "known_error": "In our tests on 61 crystals, our DFT code and VASP agreed within 0.05 eV on a centre and 1 point on a share nine times in ten, but another choice of orbitals often changes a share by 10 to 60% of itself, and typically moves a centre by 0.1 eV, or by 0.3 for an early metal's d and 0.7 for a metal's p."}, "notes": ["Our DFT code projects the states on free atoms' orbitals, made orthogonal by Löwdin's method, and our own script averages over energy, so counts and shares are approximate.", "A shell's centre is the mean energy of the middle 80% of its filled states, over all its element's atoms, and its marks are the means around their 10% and 90% points. Its count includes its share of the bonds, so a formally empty shell has one too.", "Energies are from the Fermi level, and states are counted down to −12 eV. A shell may have gaps between its marks, so its centre is a mean and needn't be a level. Weight in a distant band can pull a mark far out, and the centre too.", "Densities of states are of both spins, and are converged to about 5%, except beside narrow peaks and in dips. Those at the Fermi level are averaged over about 0.1 eV, so beside a steep edge they take in its tail.", "The rest of the states lies in shells that aren't named, such as most elements' outer s, or in no orbital, as between the atoms. Most metals' empty p shells aren't projected on, so their neighbours' counts and shares take in part of that weight.", "The empty d shell of Sr is projected on for the shares, and not for the counts.", "The d shell of Sr is wide enough to take in part of the neighbours' states, so its weight at the Fermi level can be too high.", "These states are calculated without spin–orbit coupling, which would split Au 5d."], "values": {"filled_shells": {"Pd 4d": {"electrons_per_atom": 9.5, "centre_eV": -2.4, "lower_mark_eV": -4.4, "upper_mark_eV": -1.0}, "Au 5d": {"electrons_per_atom": 9.8, "centre_eV": -4.41, "lower_mark_eV": -5.3, "upper_mark_eV": -2.2}}, "states_at_the_fermi_level_per_eV_per_atom": 0.29, "mean_states_per_eV_per_atom_in_ranges_from_the_fermi_level": {"−1.5 to 0 eV": 0.84, "−0.3 to 0 eV": 0.37, "0 to 0.3 eV": 0.31, "0 to 1.5 eV": 0.32}, "shares_at_the_fermi_level_percent": {"Pd 4d": 47, "Sr 4d": 12, "Au 5d": 5, "the rest": 35}, "states_at_the_fermi_level_per_eV_per_atom_of_its_element": {"Sr 4d": 0.14, "Pd 4d": 0.27, "Au 5d": 0.056}}, "structure": {"cell": {"a": 5.578, "c": 26.946}, "sites": [["Sr", "3a", 0, 0, 0], ["Sr", "6c", 0, 0, 0.1386], ["Pd", "18h", 0.1654, 0.8346, 0.2496], ["Au", "3b", 0, 0, 0.5], ["Au", "6c", 0, 0, 0.3329]], "relaxed_in": "r²SCAN", "starting_structure": "a calculated one from the Alexandria database"}, "ground_state": {"method": "r²SCAN", "program": "our DFT code", "energy_above_hull_meV_per_atom": 0, "magnetic_order": "none"}, "notes_on_the_results": {"notes": ["Within 1.5 eV of the Fermi level the density of states, per eV and atom and averaged over about 0.1 eV, is highest (1.91) at the lower end of that range. Within 1.5 eV of the Fermi level it is lowest (0.26) at +0.45 eV."]}, "run_times": {"this_property": ["Our DFT code, r²SCAN single point with density of states, 2 runs (12 atoms, 8×8×8 k-mesh, 14×14×14 k-mesh for the density of states): 47 to 54 s each on 16 vCPUs (AMD EPYC).", "Of these, the runs added for the analysis of the shells (methods run: r²SCAN) used 13 vCPU-minutes.", "Of these, the runs added for the analysis of the Fermi level (methods run: r²SCAN) used 14 vCPU-minutes.", "A calculation may also rest on runs that weren't added for it."]}}